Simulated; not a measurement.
{"formula": "TiTeSe", "space_group": "C2/m", "property": "orbital make-up of the electronic states", "method": {"name": "r²SCAN+rVV10, with Löwdin's projections of the states", "program": "our DFT code", "known_error": "In our tests on 61 crystals, our DFT code and VASP agreed within 0.05 eV on a centre and 1 point on a share nine times in ten, but another choice of orbitals often changes a share by 10 to 60% of itself, and typically moves a centre by 0.1 eV, or by 0.3 for an early metal's d and 0.7 for a metal's p."}, "notes": ["Our DFT code projects the states on free atoms' orbitals, made orthogonal by Löwdin's method, and our own script averages over energy, so counts and shares are approximate.", "A shell's centre is the mean energy of the middle 80% of its filled states, over all its element's atoms, and its marks are the means around their 10% and 90% points. Its count includes its share of the bonds, so a formally empty shell has one too.", "Energies are from the Fermi level, and states are counted down to −17 eV. A shell may have gaps between its marks, so its centre is a mean and needn't be a level. Weight in a distant band can pull a mark far out, and the centre too.", "Densities of states are of both spins, and are converged to about 5%, except beside narrow peaks and in dips. Those at the Fermi level are averaged over about 0.1 eV, so beside a steep edge they take in its tail.", "The rest of the states lies in shells that aren't named, such as most elements' outer s, or in no orbital, as between the atoms. Most metals' empty p shells aren't projected on, so their neighbours' counts and shares take in part of that weight.", "These states are calculated without spin–orbit coupling, which would split Se 4p and Te 5p."], "structure": {"cell": {"a": 14.192, "b": 3.644, "c": 6.364, "beta": 115.11}, "sites": [["Ti", "4i", 0.2501, 0, 0.2351], ["Te", "4i", 0.3849, 0, 0.7065], ["Se", "4i", 0.1342, 0, 0.803]], "relaxed_in": "r²SCAN+rVV10", "starting_structure": "a calculated one from the Alexandria database"}, "values": {"filled_shells": {"Ti 3d": {"electrons_per_atom": 2.7, "centre_eV": -2.7, "lower_mark_eV": null, "upper_mark_eV": -0.9}, "Te 5s": {"electrons_per_atom": 1.8, "centre_eV": -11.09, "lower_mark_eV": -11.6, "upper_mark_eV": -8.3}, "Te 5p": {"electrons_per_atom": 4.3, "centre_eV": -2.61, "lower_mark_eV": -4.7, "upper_mark_eV": -1.0}, "Se 4p": {"electrons_per_atom": 4.5, "centre_eV": -3.37, "lower_mark_eV": -4.8, "upper_mark_eV": -1.6}}, "states_at_the_fermi_level_per_eV_per_atom": 0.26, "mean_states_per_eV_per_atom_in_ranges_from_the_fermi_level": {"−1.5 to 0 eV": 0.45, "−0.3 to 0 eV": 0.18, "0 to 0.3 eV": 0.43, "0 to 1.5 eV": 1.02}, "shares_at_the_fermi_level_percent": {"Ti 3d": 73, "Te 5p": 13, "Se 4p": 10, "Te 5s": 1, "the rest": 4}, "states_at_the_fermi_level_per_eV_per_atom_of_its_element": {"Ti 3d": 0.57, "Te 5s": 0.005, "Te 5p": 0.11, "Se 4p": 0.075}}, "ground_state": {"method": "r²SCAN+rVV10", "program": "our DFT code", "energy_above_hull_meV_per_atom": 0, "magnetic_order": "none"}, "notes_on_the_results": {"notes": ["Part of Ti 3d lies far down, among the s bands, which pull its lower mark down to −6.4 eV, so that isn't given as a value.", "Within 1.5 eV of the Fermi level the density of states, per eV and atom and averaged over about 0.1 eV, is highest (2.28) at +1.30 eV. Within 1.5 eV of the Fermi level it is lowest (0.16) at −0.20 eV."]}, "run_times": {"this_property": ["Our DFT code, r²SCAN+rVV10 single point with density of states (6 atoms, 600 k-points, 4,332-point k-mesh for the density of states): 38 s on 16 vCPUs (AMD EPYC)."]}}